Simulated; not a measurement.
{"formula": "LuIr2", "space_group": "Fd-3m", "property": "Bader charges", "method": {"name": "r²SCAN, with Bader's analysis of the density", "program": "our DFT code", "known_error": "In our tests on over 100 crystals, our DFT code's and VASP's mean charges of an element differed by 0.01 e in the median, and by about 0.3 e at most, in perchlorates, where our DFT code's match a calculation with all the electrons."}, "notes": ["A Bader charge is not an oxidation state: in a salt it's usually smaller, and in an alloy it also counts how the atoms share the space.", "Our own script averages the atoms' charges, and gives any maximum of the density on a bond between two like atoms of a non-metal or metalloid to those atoms.", "Electrons between the atoms, as in an electride, count as an atom's unless the density has a maximum there.", "The values leave out spin–orbit coupling.", "The remaining notes are on the crystal's structure and ground state.", "A real form can lie above another if it is made at high pressure or temperature. DFT can also misrank two forms, as r²SCAN puts rutile above anatase, and hcp Co above bcc."], "caution": "The crystal's structure or ground state is in some doubt; see the notes after the results.", "values": {"mean_charges_e": {"Lu": 1.7, "Ir": -0.85}, "mean_basin_volumes_Å3": {"Lu": 13.5, "Ir": 19.2}}, "structure": {"origin_choice": 2, "cell": {"a": 7.463}, "sites": [["Lu", "8a", 0.125, 0.125, 0.125], ["Ir", "16d", 0.5, 0.5, 0.5]], "relaxed_in": "r²SCAN", "starting_structure": "a measured one from the Crystallography Open Database"}, "ground_state": {"method": "r²SCAN", "program": "our DFT code", "energy_above_hull_meV_per_atom": 21, "magnetic_order": "none"}, "notes_on_the_results": {"notes": ["The remaining notes are on the crystal's structure and ground state.", "The crystal lies 21 meV per atom above another structure of this formula, one from OQMD in space group P6_3/mmc.", "Spin–orbit coupling takes the ground state's density of states at the Fermi level from 0.55 to 0.68 per eV per atom."]}, "run_times": {"this_property": ["Our DFT code, r²SCAN single point with Bader charges (6 atoms, 1,024 k-points): 15 s on 4 vCPUs (AMD EPYC)."]}}